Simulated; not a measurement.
{"material": "amorphous Si₆₁La₃₉ oxide", "family": "optical oxide films and glasses", "design": {"base": "Si", "second": "La", "second_percent": 39, "third": null, "third_percent": 0, "fourth": null, "fourth_percent": 0}, "nominal_atomic_percent": {"La": 13.9, "O": 64.35, "Si": 21.75}, "method": "One cell of this glass, which learned potentials quenched from the melt and DFT then relaxed. One cell's values scatter about the glass's. Springs kept the hot anions from pairing. So fast a quench leaves more disorder than a real glass has, and the composition may really crystallise or unmix. VASP then calculated the cells in r²SCAN+rVV10 at one k-point, without spin. A learned potential proposes how the ions follow a strain or a field, and directions in which it slides are pinned. That can leave one cell's modulus a fifth too high. The moduli are Voigt's averages, an upper bound. Neighbours are counted within 1.32 times the cation's usual distance to its three nearest anions, and their means are over the cations. The mean bond length averages each kind of bond's median. The formation energy is from the elements' crystals and molecules, with no correction. The electrons' responses are plain r²SCAN's. The spectrum is of independent electrons on a finer mesh, with the empty bands raised by HSE06's shift. Tauc's line is fitted where α is 30,000 to 200,000 per cm, and no gap is given where it ends well below the cells' lowest transitions. The index is at 633 nm, from ε∞ in a finite field, with that spectrum's dispersion.", "check_against_measurements": {"summary": "Against measurements on dense films and bulk glasses of oxides and oxynitrides, this method's mean error, and its root-mean-square error in a change, were: density 1% low and 5% (45 cases); Young's modulus 18% low and 21% (29 cases); index 1% high and 3% (34 cases); dielectric constant κ 3% low and 37% (76 cases); Tauc gap 13% low and 23% (31 cases, and 1 with no value). Over amorphous materials of all sorts, they were 1% high and 2% for 50 bond lengths, and 1% high and 13% for 53 coordination numbers. No formation energy or thermal conductivity was compared.", "properties": {"density": {"bar": "met", "least_change_taken_as_resolved": "12%"}, "Young's modulus": {"bar": "missed, with an error in a change of 21% (23% among films), against a bar of 11% and 64% for predicting no change", "least_change_taken_as_resolved": "26%"}, "refractive index": {"bar": "missed, with an error in a change of 4.1% among films, against a bar of 3.5% and 19% for predicting no change", "least_change_taken_as_resolved": "7%"}, "dielectric constant κ": {"bar": "missed, with an error in a change of 37% (45% among films), against a bar of 15% and 90% for predicting no change", "least_change_taken_as_resolved": "57%"}, "Tauc gap": {"bar": "missed, with an error in a change of 23%, against a bar of 9% and 39% for predicting no change", "least_change_taken_as_resolved": "26%"}, "mean bond length": {"bar": "missed, with an error in a change of 2.7% among films, against a bar of 2% and 22% for predicting no change", "least_change_taken_as_resolved": "4%"}, "mean coordination number": {"bar": "missed, with an error in a change of 13% (15% among films), against a bar of 10% and 69% for predicting no change", "least_change_taken_as_resolved": "17%"}}}, "known_limit": "In the comparison with measurements, five of nine films with much La or Zr had a calculated κ of 1.6 to 1.8 times the measured one, though two of LaLuO₃ had a third too little. So a rise in κ that comes from adding either may not be real.", "atoms_in_the_cell": {"La": 14, "O": 65, "Si": 22}, "density_g_per_cm3": 4.242, "youngs_modulus_gpa": 83.671, "mean_coordination": 5.5, "mean_bond_length_angstrom": 2.125, "formation_energy_ev_per_atom": -3.317, "static_dielectric_constant": 11.502, "refractive_index": 1.752, "tauc_gap_ev": 6.343, "bulk_modulus_gpa": 65.494, "shear_modulus_gpa": 32.504, "electronic_dielectric_constant": 3.021, "hse06_gap_between_levels_at_gamma_ev": 5.806, "failures": [], "structure_from_the_learned_potential": {"cubic_cell_side_angstrom": 11.25, "positions_angstrom": {"La": [[6.366, 1.552, 3.119], [6.148, 9.134, 0.624], [11.217, 6.892, 0.806], [6.05, 1.463, 6.731], [9.678, 0.85, 5.752], [8.848, 7.726, 5.754], [2.771, 0.503, 8.825], [5.073, 9.219, 5.28], [9.41, 9.938, 8.744], [3.0, 1.225, 4.895], [3.375, 6.502, 2.17], [1.133, 9.43, 6.593], [2.205, 2.947, 1.244], [7.274, 1.537, 9.948]], "O": [[2.391, 5.434, 0.212], [7.756, 2.435, 5.192], [4.917, 2.901, 4.727], [4.071, 1.422, 2.261], [2.332, 9.488, 8.911], [2.939, 4.468, 9.01], [0.903, 6.089, 9.535], [2.494, 3.699, 4.496], [4.185, 8.651, 2.807], [8.202, 7.916, 8.219], [11.002, 10.615, 2.142], [0.46, 11.068, 4.749], [4.919, 8.996, 9.249], [6.88, 4.925, 5.075], [3.534, 8.213, 6.993], [6.265, 10.056, 7.127], [6.227, 3.09, 8.595], [7.617, 5.339, 8.584], [5.532, 5.168, 10.071], [11.084, 8.158, 8.22], [7.152, 4.622, 0.816], [9.785, 6.919, 3.668], [8.077, 0.842, 7.879], [9.417, 0.272, 0.228], [8.903, 2.702, 0.889], [6.39, 10.42, 2.523], [7.125, 10.158, 9.828], [1.157, 2.601, 8.969], [7.565, 9.026, 4.352], [10.509, 5.716, 7.314], [6.245, 7.272, 5.875], [3.17, 2.415, 7.302], [0.338, 1.882, 0.485], [1.108, 6.926, 2.912], [8.455, 0.25, 3.7], [9.847, 2.167, 9.811], [8.618, 9.523, 1.852], [0.764, 4.159, 2.552], [5.49, 6.788, 1.0], [10.273, 2.988, 7.378], [9.354, 4.564, 5.565], [2.218, 10.31, 2.996], [5.936, 0.871, 0.529], [10.339, 9.052, 11.238], [1.362, 1.459, 3.002], [4.398, 5.578, 4.824], [5.337, 5.168, 7.28], [4.092, 4.284, 2.549], [7.387, 6.96, 10.639], [11.146, 0.529, 8.086], [3.341, 7.036, 9.466], [5.307, 0.321, 4.832], [0.241, 7.859, 5.319], [9.75, 6.444, 9.72], [9.696, 5.273, 1.153], [2.972, 10.976, 6.529], [3.969, 10.38, 0.865], [2.27, 8.374, 1.031], [9.686, 9.885, 6.503], [3.397, 1.435, 10.965], [8.251, 3.872, 3.1], [0.028, 2.988, 5.098], [5.236, 0.39, 8.856], [1.209, 4.279, 6.976], [0.419, 5.338, 4.885]], "Si": [[8.217, 6.697, 9.235], [0.839, 11.209, 3.184], [5.933, 10.156, 8.682], [2.47, 5.757, 9.876], [5.721, 5.784, 5.816], [0.059, 6.803, 4.132], [3.491, 8.402, 8.588], [10.078, 1.807, 0.161], [9.912, 10.154, 1.053], [2.173, 3.497, 7.955], [6.36, 5.834, 0.06], [4.348, 0.755, 0.816], [0.899, 3.946, 4.109], [7.83, 10.101, 3.215], [6.119, 4.681, 8.613], [3.06, 9.437, 1.916], [8.127, 3.956, 4.758], [4.055, 4.112, 4.145], [10.847, 4.296, 6.372], [8.595, 4.223, 1.531], [10.905, 2.067, 8.544], [10.941, 6.612, 8.574]]}}, "structure_relaxed_by_dft": {"cubic_cell_side_angstrom": 11.214, "positions_angstrom": {"La": [[6.349, 1.569, 3.095], [6.151, 9.072, 0.613], [11.189, 6.855, 0.747], [6.019, 1.464, 6.721], [9.636, 0.846, 5.743], [8.794, 7.704, 5.755], [2.773, 0.505, 8.804], [5.042, 9.211, 5.286], [9.39, 9.93, 8.738], [2.999, 1.211, 4.851], [3.353, 6.486, 2.188], [1.121, 9.407, 6.577], [2.218, 2.954, 1.22], [7.276, 1.559, 9.938]], "O": [[2.389, 5.401, 0.213], [7.707, 2.417, 5.184], [4.897, 2.897, 4.72], [4.036, 1.427, 2.264], [2.343, 9.47, 8.901], [2.976, 4.449, 8.962], [0.917, 6.032, 9.476], [2.471, 3.676, 4.43], [4.154, 8.626, 2.845], [8.173, 7.911, 8.227], [10.959, 10.582, 2.134], [0.458, 11.033, 4.74], [4.93, 8.959, 9.238], [6.833, 4.913, 5.08], [3.526, 8.166, 6.981], [6.259, 10.047, 7.114], [6.187, 3.075, 8.573], [7.566, 5.328, 8.546], [5.476, 5.155, 10.046], [11.063, 8.134, 8.211], [7.102, 4.569, 0.803], [9.718, 6.906, 3.716], [8.084, 0.848, 7.875], [9.382, 0.268, 0.217], [8.89, 2.69, 0.907], [6.368, 10.392, 2.493], [7.123, 10.137, 9.825], [1.175, 2.614, 8.945], [7.532, 9.021, 4.357], [10.485, 5.71, 7.254], [6.217, 7.26, 5.878], [3.172, 2.387, 7.254], [0.366, 1.833, 0.481], [1.058, 6.874, 2.858], [8.442, 0.26, 3.673], [9.836, 2.183, 9.794], [8.591, 9.47, 1.844], [0.721, 4.132, 2.494], [5.454, 6.767, 1.012], [10.253, 2.993, 7.358], [9.316, 4.538, 5.54], [2.217, 10.326, 2.963], [5.933, 0.939, 0.55], [10.318, 9.02, 11.185], [1.325, 1.498, 3.012], [4.352, 5.574, 4.807], [5.269, 5.157, 7.264], [4.108, 4.278, 2.522], [7.364, 6.92, 10.63], [11.139, 0.532, 8.072], [3.346, 7.016, 9.464], [5.302, 0.329, 4.8], [0.324, 7.811, 5.29], [9.727, 6.39, 9.679], [9.631, 5.284, 1.16], [3.014, 10.907, 6.478], [3.992, 10.347, 0.867], [2.274, 8.353, 1.025], [9.671, 9.851, 6.492], [3.384, 1.423, 10.927], [8.182, 3.86, 3.096], [0.014, 2.942, 5.072], [5.225, 0.399, 8.862], [1.228, 4.27, 6.925], [0.394, 5.28, 4.837]], "Si": [[8.187, 6.669, 9.219], [0.823, 11.197, 3.169], [5.932, 10.134, 8.675], [2.485, 5.722, 9.839], [5.67, 5.779, 5.807], [0.047, 6.764, 4.111], [3.497, 8.372, 8.578], [10.064, 1.797, 0.175], [9.874, 10.115, 1.042], [2.189, 3.49, 7.908], [6.318, 5.799, 0.071], [4.346, 0.761, 0.82], [0.866, 3.883, 4.046], [7.8, 10.073, 3.199], [6.065, 4.668, 8.589], [3.064, 9.42, 1.913], [8.076, 3.944, 4.753], [4.035, 4.101, 4.118], [10.824, 4.283, 6.324], [8.551, 4.21, 1.532], [10.886, 2.076, 8.524], [10.918, 6.579, 8.531]]}}, "run_times": ["melt and quench on the learned potential PET-MAD-S 1.6, 6 runs (101 atoms): 4,089 to 7,186 s each on 4 vCPUs (AMD EPYC, Intel Xeon).", "r²SCAN+rVV10 relaxation in VASP, 6 runs (101 atoms): 298 to 804 s each on 16 vCPUs (Intel Xeon).", "r²SCAN response to a field in VASP, 4 runs (101 atoms): 1,411 to 2,591 s each on 16 vCPUs (AMD EPYC, Intel Xeon).", "r²SCAN+rVV10 force constants in VASP, 4 runs (101 atoms): 928 to 1,585 s each on 16 vCPUs (AMD EPYC, Intel Xeon).", "r²SCAN+rVV10 elastic constants in VASP, 6 runs (101 atoms): 877 to 2,044 s each on 16 vCPUs (AMD EPYC, Intel Xeon).", "HSE06 levels in VASP, 4 runs (101 atoms): 249 to 333 s each on 16 vCPUs (AMD EPYC, Intel Xeon).", "r²SCAN optical spectrum in VASP, 4 runs (101 atoms): 681 to 1,218 s each on 16 vCPUs (AMD EPYC)."]}